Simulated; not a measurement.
{"property": "core-level binding energies and their shifts (XPS)", "surface": "Si(110), with one H on each top Si atom", "species": "What this step leaves on the surface.", "step": "Ligand exchange on a hydrogen-ended face, on Si(110), with one H on each top Si atom: SiH₃(NiPr₂) binds at Si–H and loses NiPr₂ as HNiPr₂", "equation": "Si–H* + SiH₃(NiPr₂) → Si–SiH₃* + HNiPr₂", "notation": "A star marks what is bound to the surface. NiPr₂ is diisopropylamido.", "molecules": ["SiH₃(NiPr₂), (diisopropylamino)silane (DIPAS)", "HNiPr₂, diisopropylamine"], "structure_from": "r²SCAN+rVV10 in our DFT code relaxed it, after a search with a learned potential. In that functional the step's energy is +0.07 eV, where a negative one is downhill. That doesn't show that the step occurs, and the product may have lower forms.", "series": ["Core levels after a step on several surfaces: SiH₃(NiPr₂) binds at X–H and loses NiPr₂ as HNiPr₂, changing the surface"], "slab": "The slab was cut from the bulk crystal, with 5 atomic layers and an H-capped back. The lowest layer and its H are held. Here its cell has 61 Si and 26 H in all, on 1.25 nm², which makes 0.80 of the added species per nm².", "definition": "A binding energy is the energy that takes one electron out of that atom's core shell, with the other electrons relaxed and the nuclei held, as in the main line of an X-ray photoelectron spectrum (XPS). It counts from the clean face's vacuum level, with the substrate's own lines held where they are on the clean face, as spectra are aligned in practice. A measured spectrum counts from the sample's Fermi level, and so lies several eV lower, so it's the distances between the lines here, the substrate's included, that compare with one. A shift is this line less the other, so that a positive one is a higher binding energy. Its initial-state part is the change in the depth of the shell's Kohn–Sham level without a hole, and its final-state part is the rest, which is negative where the hole is better screened. Satellites, multiplets and vibrations are left out.", "method": "Plane-wave PAW DFT in VASP 6.6.1, in r²SCAN, HSE06 and PBEsol, all on that one structure, with a cutoff of 450 eV, real-space projectors, Gaussian smearing of 0.05 eV, a shifted 2×2 mesh, and the Coulomb kernel cut off across the vacuum. The PAW files are Si_GW and H. Each energy is the difference of two self-consistent total energies, with and without the hole (ΔSCF). The hole is spherical and has no spin, and the rest of the core is frozen. The runs have no spin. The electron leaves the slab. Our own classical correction turns the thin slab, with a hole in every cell, into a thick solid with one hole. It treats the hole as a charge in a layered dielectric (after Komsa and Pasquarello, Phys. Rev. Lett. 110, 095505, 2013), whose permittivity is the slab's own answer to a field in r²SCAN. With a hole the bands' fillings are held, with few or no empty bands, so VASP's warnings of too few bands and of their order are expected. The energy is minimised until a step gains under 3 meV, or for at most 16 steps (twice, if those still gain over 30), in PBEsol from the ground state's orbitals, and then in each other functional from the last one's. That aims at the state which grows out of the ground state, though where the hole pulls an empty level down, electrons can drift into it. HSE06 took one point of that mesh, plus r²SCAN's change from there to the whole mesh. Charges are Bader's, from critic2, and count the hole's own. They're only a rough guide to a shift, since a hole makes its atom's basin swell, and the border between two atoms of one element moves easily. So a species' gain of Bader electrons overstates what the hole draws from the slab, most of all where its atom is bonded to the surface. A bond here is a distance within about 0.4 Å of the sum of two covalent radii. For H that is 0.3 Å, so a line's fragment may be named without an H that bridges to the surface.", "scale": "The calculation gives only differences, so each functional is made to match one measured line of each element, which no shift depends on: Si 2p3/2 at 107.1 eV in SiH4 gas (our estimate from the 107.3 eV that Ozaki et al., 2016 give for Si 2p, which we take for the doublet's centre).", "known_errors": "Our lab check was on bare and ended faces of Si, Ge, diamond and SiC, small organic molecules on Si and Ge, and bare III–V faces. r²SCAN missed 31 measured shifts between two lines of one element in one sample by 0.12 eV on average, or 25% of their mean size (HSE06 by 0.12 eV and PBEsol by 0.14 eV), and by 0.6 at most, and had the right sign in 24 of the 25 of 0.2 eV or more. It missed 6 distances between lines of unlike elements by 0.17 eV on average, or 0.06% (HSE06 by 0.16 eV and PBEsol by 0.24 eV), and by 0.3 at most. In a change of those from one species or surface to another it missed by 0.23 eV, or 25% of the changes' mean size. That met our own marks. It had no case like this one, with such a species on this sort of substrate, so these values' errors may be larger. On the molecules by which we chose the PAW files, r²SCAN's shifts differed on average from those of all-electron PySCF, whose whole core relaxes, by 0.18 eV for Si (7%; 6 molecules; 0.11 eV in the final-state part alone). In tests on a few insulators and semiconductors, a line moved by 0.03 eV on average and 0.16 at most with the holes twice as far apart, at the same coverage (21 holes, in PBEsol); by 0.03 eV on average and 0.10 at most with a thicker slab (9 holes, in PBEsol); by 0.01 eV on average and 0.08 at most with a finer k-mesh (15 holes, in PBEsol); by 0.03 eV on average and 0.13 at most with a cutoff of 600 eV and exact projectors (9 holes, in r²SCAN). No shift of a surface species from a free molecule was checked against measurements, and such a one also has the error of the face's vacuum level. The lines are for this coverage, and include the field of the species in the other cells. In three PBEsol tests outside metals, a quarter of the coverage moved a line by 0.14 to 0.37 eV, or 14 to 27% of the species' change to the vacuum level. A line also depends on its structure: bonds 0.02 Å shorter moved one molecule's Hf 4f by 0.22 eV.", "substrate": {"about": "Its own lines are of a hole on one atom near the clean slab's middle, which is only 4 Å under its outermost atoms, moved by their initial-state shifts to the mean of that element's atoms there.", "binding_energy_eV": {"Si 2p3/2": {"r²SCAN": 103.88, "HSE06": 103.96, "PBEsol": 104.03}}, "electronic_permittivity_in_the_slab's_middle_in_r²SCAN": 10.4, "change_of_the_vacuum_level_from_the_clean_face's_in_r²SCAN_eV": 0.03}, "lines": [{"line": "Si 2p3/2", "atom": "Si1", "which_is": "Si in SiH3, bonded to 3 H, and to Si of the surface", "atoms_like_it_with_itself": 1, "bond_lengths_ang": {"H": [1.48, 1.48, 1.49], "surface Si": [2.35]}, "height_over_the_clean_face's_outermost_heavy_atom_ang": 2.2, "binding_energy_eV": {"r²SCAN": 104.73, "HSE06": 104.75, "PBEsol": 104.74}, "shifts": [{"from": "the substrate's own line", "eV": {"r²SCAN": 0.85, "HSE06": 0.8, "PBEsol": 0.71}, "initial-state_part_in_r²SCAN_eV": -0.23, "final-state_part_in_r²SCAN_eV": 1.08}, {"from": "free SiH3(NiPr2)'s Si bonded to 3 H and N", "eV": {"r²SCAN": -1.68, "HSE06": -1.69, "PBEsol": -1.65}, "initial-state_part_in_r²SCAN_eV": 0.36, "final-state_part_in_r²SCAN_eV": -2.04}], "in_r²SCAN": {"bader_charge_without_and_with_the_hole_e": [1.93, 0.83], "species'_gain_of_bader_electrons_with_the_hole": 0.85, "correction_for_the_hole's_images_already_included_eV": 2.57}}, {"line": "Si 2p3/2", "atom": "Si2", "which_is": "surface Si bonded to 3 Si, and to Si of the species", "atoms_like_it_with_itself": 1, "bond_lengths_ang": {"Si": [2.35, 2.35, 2.36], "species Si": [2.35]}, "height_over_the_clean_face's_outermost_heavy_atom_ang": 0.0, "binding_energy_eV": {"r²SCAN": 103.97, "HSE06": 104.03, "PBEsol": 104.12}, "shifts": [{"from": "the substrate's own line", "eV": {"r²SCAN": 0.08, "HSE06": 0.07, "PBEsol": 0.09}, "initial-state_part_in_r²SCAN_eV": -0.12, "final-state_part_in_r²SCAN_eV": 0.2}], "in_r²SCAN": {"bader_charge_without_and_with_the_hole_e": [-0.13, -1.58], "correction_for_the_hole's_images_already_included_eV": 2.3}}], "agreement_of_the_functionals": {"shifts_whose_sign_they_agree_on": 2, "shifts_whose_sign_they_disagree_on": 0, "other_shifts_within_0.1_eV_of_zero_in_one_or_more": 1, "their_mean_span": "0.07 eV, or 8% of the shifts' mean size"}, "clean_face's_top_atoms'_binding_energies_in_r²SCAN_eV": ["Si bonded to H and 3 Si, 0.0 Å deep: 104.13", "Si bonded to 4 Si, 1.9 Å deep: 103.92"], "structure": {"about": "In Å, with z along the outward normal. The atoms with lines are numbered, and the rest of the species and the slab's nearest atoms follow.", "cell_ang": [[11.531, 0.0, 0.0], [0.0, 10.872, 0.0], [0.0, 0.0, 22.0]], "atoms": ["Si1 0.00 0.00 0.00", "Si2 0.15 0.85 -2.18", "H 0.47 1.11 0.87", "H 0.82 -1.20 0.28", "H -1.42 -0.29 0.34", "H 2.14 -2.41 -1.02", "Si -1.77 2.21 -2.25", "Si 2.07 2.20 -2.23", "Si 0.15 -0.54 -4.09", "H -1.77 -2.39 -1.01", "H -3.68 -0.02 -1.02", "H -1.77 3.07 -1.02", "H 2.07 3.07 -1.02", "Si 2.10 -3.28 -2.23"]}, "run_times": ["the ground state of a slab in VASP, in PBEsol and then r²SCAN, with its answer to a field (87 atoms): 697 s on 16 vCPUs (AMD EPYC).", "the ground state of a slab in VASP, in PBEsol and then r²SCAN and then HSE06 (87 atoms): 499 s on 16 vCPUs (AMD EPYC).", "a core hole of a slab in VASP, in PBEsol and then r²SCAN, 2 runs (87 atoms): 180 to 287 s each on 16 vCPUs (AMD EPYC, Intel Xeon).", "a core hole of a slab in VASP, in PBEsol and then r²SCAN and then HSE06, 2 runs (87 atoms): 243 to 296 s each on 16 vCPUs (AMD EPYC)."]}